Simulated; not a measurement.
{"series": "On fluorinated anatase TiO₂(101), with 10.3 F per nm², one Ti atom takes 4 of an anionic ligand in exchange for the surface's halide", "what_changes": "the ligand", "about": "These values are gathered from the members' own records, and the series may have further members that aren't given here. A pair of members is compared in the methods that have both. The methods disagree on it if two put it in opposite orders, each by more than any stated margin, and it's otherwise too close to tell if one is within that margin. Signs are counted likewise. A percentage is null where the mean size is within the margin. Agreement between methods doesn't show that they're right.", "quantities": [{"quantity": "the energy to take up the last ligand from its acid, in eV", "methods_and_checks": ["A model of a step in thermal atomic layer etching. Materials and reagents are varied systematically, so this pair needn't be a known or workable etch. Each value is the energy of its equation's right side less the left, so a large positive one is a very unfavourable step. What isn't in square brackets is a gas. Each gas is the one written molecule, though some would condense or form dimers, as those of Al and Ga do strongly. Plane-wave PAW DFT, with no zero-point terms. Learned potentials proposed the structures, r²SCAN+rVV10 converged them, and any other method is a single point on those. RPBE has no dispersion term, so can put a state that dispersion binds, as it does a large adsorbed molecule, far too high. This sort missed our check against the temperatures at which chlorosilanes and TiCl₄ begin to etch fluoride powders, which tests only an order. Over 17 cases, the energy of an atom's whole removal from one flat face in r²SCAN+rVV10 put 28 of 38 like pairs (74%) in the measured order, where the mark was 75% and chance gives 50%. Those cases rest on seven slabs, and no other ligand or sort of surface was tested. With two or more ligands on the atom, one search alone can miss a far lower form. "], "members": [{"member": "CH₃", "note": "[Ti with 3 CH₃] + CH₄ → [Ti with 4 CH₃] + HF. With 3 CH₃, the Ti atom has moved 2.0 Å from its site, and is already partly removed. With 4 CH₃, the Ti atom has moved 2.3 Å from its site, and is already partly removed. By a learned potential, the surface with 4 CH₃ on its Ti atom and 4 F fewer is metastable by about 3.7 eV.", "r²SCAN+rVV10": 2.85, "HSE06-D3(BJ)": 2.64, "rev-vdW-DF2": 2.74, "RPBE": 2.84, "ωB97M-V": 2.77}, {"member": "Cl", "note": "[Ti with 3 Cl] + HCl → [Ti with 4 Cl] + HF. With 3 Cl, 1 of the surface's own O has changed site. That state's energy includes this, on which the methods can differ much. With 3 Cl, the Ti atom has moved 3.9 Å from its site, and is already partly removed. With 4 Cl, 1 of the surface's own O has changed site. That state's energy includes this, on which the methods can differ much. With 4 Cl, the Ti atom has moved 3.9 Å from its site, and is already partly removed. By a learned potential, the surface with 3 Cl on its Ti atom and 3 F fewer is metastable by about 1.5 eV.", "r²SCAN+rVV10": 0.33, "HSE06-D3(BJ)": 0.14, "rev-vdW-DF2": 0.28, "RPBE": 0.4, "ωB97M-V": 0.32}, {"member": "H", "note": "One of its states wasn't found as a sound minimum, though it may have one."}, {"member": "HCOO", "note": "[Ti with 3 HCOO] + HCOOH → [Ti with 4 HCOO] + HF. With 3 HCOO, 1 of the surface's own O has changed site. That state's energy includes this, on which the methods can differ much. With 3 HCOO, the Ti atom has moved 2.8 Å from its site, and is already partly removed. With 4 HCOO, 1 of the surface's own O has changed site. That state's energy includes this, on which the methods can differ much. With 4 HCOO, the Ti atom has moved 2.9 Å from its site, and is already partly removed.", "r²SCAN+rVV10": 0.27, "HSE06-D3(BJ)": 0.31, "rev-vdW-DF2": 0.35, "RPBE": 0.66, "ωB97M-V": 0.27}, {"member": "I", "note": "One of its states wasn't found as a sound minimum, though it may have one."}, {"member": "NMe₂", "note": "[Ti with 3 NMe₂] + HNMe₂ → [Ti with 4 NMe₂] + HF. With 3 NMe₂, 1 of the surface's own O has changed site. That state's energy includes this, on which the methods can differ much. With 3 NMe₂, the Ti atom has moved 2.7 Å from its site, and is already partly removed. With 4 NMe₂, 1 of the surface's own O has changed site. That state's energy includes this, on which the methods can differ much. With 4 NMe₂, the Ti atom has moved 4.1 Å from its site, and is already partly removed. With 4 NMe₂, a ligand is mainly bonded to a neighbouring Ti atom. NMe₂ is dimethylamide. By a learned potential, the surface with 3 NMe₂ on its Ti atom and 3 F fewer is metastable by about 0.7 eV. Its own record lists a doubt.", "r²SCAN+rVV10": 1.29, "HSE06-D3(BJ)": 1.18, "rev-vdW-DF2": 1.26, "RPBE": 2.01}, {"member": "acac", "note": "[Ti with 3 acac] + Hacac → [Ti with 4 acac] + HF. With 3 acac, 1 of the surface's own O has changed site. That state's energy includes this, on which the methods can differ much. With 3 acac, the Ti atom has moved 2.8 Å from its site, and is already partly removed. With 4 acac, 1 of the surface's own O has changed site. That state's energy includes this, on which the methods can differ much. With 4 acac, the Ti atom has moved 3.0 Å from its site, and is already partly removed. acac is acetylacetonate. Its own record lists a doubt.", "HSE06-D3(BJ)": 0.7, "rev-vdW-DF2": 0.74, "RPBE": 2.36, "ωB97M-V": 0.49}, {"member": "hfac", "note": "[Ti with 3 hfac] + Hhfac → [Ti with 4 hfac] + HF. With 3 hfac, 1 of the surface's own O has changed site. That state's energy includes this, on which the methods can differ much. With 3 hfac, the Ti atom has moved 2.9 Å from its site, and is already partly removed. With 4 hfac, 1 of the surface's own O has changed site. That state's energy includes this, on which the methods can differ much. With 4 hfac, the Ti atom has moved 3.2 Å from its site, and is already partly removed. hfac is hexafluoroacetylacetonate. Its own record lists a doubt.", "HSE06-D3(BJ)": 1.41, "rev-vdW-DF2": 1.21, "RPBE": 3.07, "ωB97M-V": 0.98}]}, {"quantity": "the energy for the atom to leave with its ligands, in eV", "methods_and_checks": ["A model of a step in thermal atomic layer etching. Materials and reagents are varied systematically, so this pair needn't be a known or workable etch. Each value is the energy of its equation's right side less the left, so a large positive one is a very unfavourable step. What isn't in square brackets is a gas. Each gas is the one written molecule, though some would condense or form dimers, as those of Al and Ga do strongly. Plane-wave PAW DFT, with no zero-point terms. Learned potentials proposed the structures, r²SCAN+rVV10 converged them, and any other method is a single point on those. RPBE has no dispersion term, so can put a state that dispersion binds, as it does a large adsorbed molecule, far too high. This sort missed our check against the temperatures at which chlorosilanes and TiCl₄ begin to etch fluoride powders, which tests only an order. Over 17 cases, the energy of an atom's whole removal from one flat face in r²SCAN+rVV10 put 28 of 38 like pairs (74%) in the measured order, where the mark was 75% and chance gives 50%. Those cases rest on seven slabs, and no other ligand or sort of surface was tested. With two or more ligands on the atom, one search alone can miss a far lower form. "], "members": [{"member": "CH₃", "note": "[Ti with 4 CH₃] → [vacancy] + Ti(CH₃)₄. With 4 CH₃, the Ti atom has moved 2.3 Å from its site, and is already partly removed. Around the vacancy, 1 of the surface's own O has changed site. That state's energy includes this, on which the methods can differ much. By a learned potential, the surface with 4 CH₃ on its Ti atom and 4 F fewer is metastable by about 3.7 eV.", "r²SCAN+rVV10": 1.88, "HSE06-D3(BJ)": 2.08, "rev-vdW-DF2": 1.52, "RPBE": -0.26, "ωB97M-V": 1.88}, {"member": "Cl", "note": "[Ti with 4 Cl] → [vacancy] + TiCl₄. With 4 Cl, 1 of the surface's own O has changed site. That state's energy includes this, on which the methods can differ much. With 4 Cl, the Ti atom has moved 3.9 Å from its site, and is already partly removed. Around the vacancy, 1 of the surface's own O has changed site. That state's energy includes this, on which the methods can differ much. By a learned potential, the surface with 4 Cl on its Ti atom and 4 F fewer is metastable by about 1.4 eV.", "r²SCAN+rVV10": 1.96, "HSE06-D3(BJ)": 2.21, "rev-vdW-DF2": 1.54, "RPBE": -0.08, "ωB97M-V": 2.02}, {"member": "H", "note": "One of its states wasn't found as a sound minimum, though it may have one."}, {"member": "HCOO", "note": "[Ti with 4 HCOO] → [vacancy] + Ti(HCOO)₄. With 4 HCOO, 1 of the surface's own O has changed site. That state's energy includes this, on which the methods can differ much. With 4 HCOO, the Ti atom has moved 2.9 Å from its site, and is already partly removed. Around the vacancy, 1 of the surface's own O has changed site. That state's energy includes this, on which the methods can differ much.", "r²SCAN+rVV10": 3.72, "HSE06-D3(BJ)": 4.01, "rev-vdW-DF2": 3.21, "RPBE": 1.45, "ωB97M-V": 3.92}, {"member": "I", "note": "One of its states wasn't found as a sound minimum, though it may have one."}, {"member": "NMe₂", "note": "[Ti with 4 NMe₂] → [vacancy] + Ti(NMe₂)₄. With 4 NMe₂, 1 of the surface's own O has changed site. That state's energy includes this, on which the methods can differ much. With 4 NMe₂, the Ti atom has moved 4.1 Å from its site, and is already partly removed. With 4 NMe₂, a ligand is mainly bonded to a neighbouring Ti atom. Around the vacancy, 1 of the surface's own O has changed site. That state's energy includes this, on which the methods can differ much. Its own record lists a doubt.", "r²SCAN+rVV10": 3.19, "HSE06-D3(BJ)": 3.31, "rev-vdW-DF2": 2.59, "RPBE": -0.41, "ωB97M-V": 3.28}, {"member": "acac", "note": "[Ti with 4 acac] → [vacancy] + Ti(acac)₄. With 4 acac, 1 of the surface's own O has changed site. That state's energy includes this, on which the methods can differ much. With 4 acac, the Ti atom has moved 3.0 Å from its site, and is already partly removed. Around the vacancy, 1 of the surface's own O has changed site. That state's energy includes this, on which the methods can differ much. Its own record lists a doubt.", "r²SCAN+rVV10": 3.67, "HSE06-D3(BJ)": 4.0, "rev-vdW-DF2": 2.96, "ωB97M-V": 3.89}, {"member": "hfac", "note": "[Ti with 4 hfac] → [vacancy] + Ti(hfac)₄. With 4 hfac, 1 of the surface's own O has changed site. That state's energy includes this, on which the methods can differ much. With 4 hfac, the Ti atom has moved 3.2 Å from its site, and is already partly removed. Around the vacancy, 1 of the surface's own O has changed site. That state's energy includes this, on which the methods can differ much. Its own record lists a doubt.", "r²SCAN+rVV10": 2.52, "HSE06-D3(BJ)": 1.92, "rev-vdW-DF2": 1.42, "RPBE": -2.98, "ωB97M-V": 2.52}]}, {"quantity": "the energy of the whole removal from this site, in eV", "methods_and_checks": ["A model of a step in thermal atomic layer etching. Materials and reagents are varied systematically, so this pair needn't be a known or workable etch. Each value is the energy of its equation's right side less the left, so a large positive one is a very unfavourable step. What isn't in square brackets is a gas. Each gas is the one written molecule, though some would condense or form dimers, as those of Al and Ga do strongly. Plane-wave PAW DFT, with no zero-point terms. Learned potentials proposed the structures, r²SCAN+rVV10 converged them, and any other method is a single point on those. RPBE has no dispersion term, so can put a state that dispersion binds, as it does a large adsorbed molecule, far too high. This sort missed our check against the temperatures at which chlorosilanes and TiCl₄ begin to etch fluoride powders, which tests only an order. Over 17 cases, the energy of an atom's whole removal from one flat face in r²SCAN+rVV10 put 28 of 38 like pairs (74%) in the measured order, where the mark was 75% and chance gives 50%. Those cases rest on seven slabs, and no other ligand or sort of surface was tested. With two or more ligands on the atom, one search alone can miss a far lower form. "], "members": [{"member": "CH₃", "note": "[surface] + 4 CH₄ → [vacancy] + Ti(CH₃)₄ + 4 HF. Around the vacancy, 1 of the surface's own O has changed site. That state's energy includes this, on which the methods can differ much.", "r²SCAN+rVV10": 12.92, "HSE06-D3(BJ)": 12.37, "rev-vdW-DF2": 12.02, "RPBE": 10.32, "ωB97M-V": 12.47}, {"member": "Cl", "note": "[surface] + 4 HCl → [vacancy] + TiCl₄ + 4 HF. Around the vacancy, 1 of the surface's own O has changed site. That state's energy includes this, on which the methods can differ much.", "r²SCAN+rVV10": 4.4, "HSE06-D3(BJ)": 4.2, "rev-vdW-DF2": 3.68, "RPBE": 2.13, "ωB97M-V": 4.49}, {"member": "H", "note": "[surface] + 4 H₂ → [vacancy] + TiH₄ + 4 HF. Around the vacancy, 1 of the surface's own O has changed site. That state's energy includes this, on which the methods can differ much.", "r²SCAN+rVV10": 12.86, "HSE06-D3(BJ)": 11.98, "rev-vdW-DF2": 11.95, "RPBE": 9.86, "ωB97M-V": 11.97}, {"member": "HCOO", "note": "[surface] + 4 HCOOH → [vacancy] + Ti(HCOO)₄ + 4 HF. Around the vacancy, 1 of the surface's own O has changed site. That state's energy includes this, on which the methods can differ much.", "r²SCAN+rVV10": 5.01, "HSE06-D3(BJ)": 5.29, "rev-vdW-DF2": 4.53, "RPBE": 3.72, "ωB97M-V": 5.12}, {"member": "I", "note": "[surface] + 4 HI → [vacancy] + TiI₄ + 4 HF. Around the vacancy, 1 of the surface's own O has changed site. That state's energy includes this, on which the methods can differ much.", "r²SCAN+rVV10": 4.68, "HSE06-D3(BJ)": 4.31, "rev-vdW-DF2": 4.0, "RPBE": 2.42, "ωB97M-V": 4.97}, {"member": "NMe₂", "note": "[surface] + 4 HNMe₂ → [vacancy] + Ti(NMe₂)₄ + 4 HF. Around the vacancy, 1 of the surface's own O has changed site. That state's energy includes this, on which the methods can differ much. Its own record lists a doubt.", "r²SCAN+rVV10": 7.67, "HSE06-D3(BJ)": 7.39, "rev-vdW-DF2": 6.72, "RPBE": 5.76, "ωB97M-V": 7.59}, {"member": "acac", "note": "[surface] + 4 Hacac → [vacancy] + Ti(acac)₄ + 4 HF. Around the vacancy, 1 of the surface's own O has changed site. That state's energy includes this, on which the methods can differ much. Its own record lists a doubt.", "r²SCAN+rVV10": 4.97, "HSE06-D3(BJ)": 5.21, "rev-vdW-DF2": 4.5, "RPBE": 4.38, "ωB97M-V": 4.88}, {"member": "hfac", "note": "[surface] + 4 Hhfac → [vacancy] + Ti(hfac)₄ + 4 HF. Around the vacancy, 1 of the surface's own O has changed site. That state's energy includes this, on which the methods can differ much. Its own record lists a doubt.", "r²SCAN+rVV10": 4.23, "HSE06-D3(BJ)": 4.57, "rev-vdW-DF2": 3.81, "RPBE": 3.81, "ωB97M-V": 4.26}], "agreement": {"margin": 0.03, "all methods but RPBE": {"on_each_member's_sign": {"agree": 8, "disagree": 0}, "on_each_pair's_order": {"agree": 24, "disagree": 3, "too_close_to_tell": 1}}, "all methods": {"on_each_member's_sign": {"agree": 8, "disagree": 0}, "on_each_pair's_order": {"agree": 23, "disagree": 5}}, "HSE06-D3(BJ) against r²SCAN+rVV10": {"on_each_member's_sign": {"agree": 8, "disagree": 0}, "on_each_pair's_order": {"agree": 26, "disagree": 2}, "mean_difference": -0.177, "mean_absolute_difference_as_percent_of_the_mean_size": 5.5, "mean_absolute_difference_in_changes_between_members_as_percent_of_their_mean_size": 13.0}, "rev-vdW-DF2 against r²SCAN+rVV10": {"on_each_member's_sign": {"agree": 8, "disagree": 0}, "on_each_pair's_order": {"agree": 26, "disagree": 1, "too_close_to_tell": 1}, "mean_difference": -0.691, "mean_absolute_difference_as_percent_of_the_mean_size": 9.7, "mean_absolute_difference_in_changes_between_members_as_percent_of_their_mean_size": 6.4}, "ωB97M-V against r²SCAN+rVV10": {"on_each_member's_sign": {"agree": 8, "disagree": 0}, "on_each_pair's_order": {"agree": 27, "disagree": 1}, "mean_difference": -0.124, "mean_absolute_difference_as_percent_of_the_mean_size": 3.6, "mean_absolute_difference_in_changes_between_members_as_percent_of_their_mean_size": 10.4}, "RPBE against r²SCAN+rVV10": {"on_each_member's_sign": {"agree": 8, "disagree": 0}, "on_each_pair's_order": {"agree": 24, "disagree": 4}, "mean_difference": -1.79, "mean_absolute_difference_as_percent_of_the_mean_size": 25.3, "mean_absolute_difference_in_changes_between_members_as_percent_of_their_mean_size": 28.0}}}]}